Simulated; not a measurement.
{"formula": "C6H2O2F4", "space_group": "P2_1/c", "property": "spin–orbit splittings at the band edges", "method": {"name": "r²SCAN with spin–orbit coupling", "program": "dft", "known_error": "In our tests on 11 semiconductors with no atom heavier than tellurium, r²SCAN's split-off energies were typically 5% under the measured ones (in Carrier and Wei, arXiv:cond-mat/0403409), while its gaps are usually too narrow, and its spin splittings have had only one test against measurement (Sakano et al., arXiv:1205.3005)."}, "notes": ["The bands, and so the gap, were made self-consistent with spin–orbit coupling, with no atom moved.", "The crystal has an inversion, which with time reversal keeps every level twofold, so no band's spins are split.", "Coordinates of k are in the reciprocal axes of the conventional cell.", "The remaining notes are on the crystal's structure and ground state.", "In a crystal of molecules, the gap in r²SCAN+rVV10 was typically 35 to 45% narrower than by G₀W₀ in our tests."], "structure": {"cell": {"a": 6.48, "b": 4.697, "c": 9.803, "beta": 108.09}, "sites": [["C", "4e", 0.0655, 0.1992, 0.1062], ["C", "4e", 0.1479, 0.695, 0.4814], ["C", "4e", 0.2182, 0.005, 0.0904], ["H", "4e", 0.4658, 0.1795, 0.2306], ["O", "4e", 0.4269, 0, 0.1768], ["F", "4e", 0.1275, 0.1076, 0.7117], ["F", "4e", 0.2887, 0.6141, 0.9607]], "relaxed_in": "r²SCAN+rVV10", "starting_structure": "a measured one from the Crystallography Open Database"}, "values": {"r²SCAN_gap_without_the_coupling_eV": 3.29, "r²SCAN_gap_with_the_coupling_eV": 3.29, "valence_top_at": "near k = (0, 0.42, 0)", "conduction_bottom_at": "Γ", "valence_spin_splitting_meV": 0, "valence_spin_splitting_coefficient_α_eV_Å": 0, "conduction_spin_splitting_meV": 0, "conduction_spin_splitting_coefficient_α_eV_Å": 0}, "ground_state": {"method": "r²SCAN+rVV10", "program": "dft", "energy_above_hull_meV_per_atom": 317, "magnetic_order": "none"}, "notes_on_the_results": {"notes": ["Without the coupling, neither edge is a threefold level that lies clear of the other bands, so no split-off energy is given.", "The remaining notes are on the crystal's structure and ground state.", "Its volume ends 8% smaller than in the measured structure from which it began. The calculation leaves out thermal and zero-point expansion."]}, "run_times": {"this_property": ["r²SCAN single point (28 atoms, 36 k-points): 17 s on 4 vCPUs (Intel Xeon).", "r²SCAN single point (28 atoms, 140 k-points): 6 s on 16 vCPUs (AMD EPYC).", "r²SCAN single point with band energies, 2 runs (28 atoms, 36 k-points): 5 s (bands at 29 k-points) and 10 s (bands at 97 k-points) on 16 vCPUs (AMD EPYC).", "r²SCAN+SOC single point with band energies (28 atoms, 36 k-points, with a search for the band edges over many further k-points): 11 s on 16 vCPUs (AMD EPYC).", "Together these used 9.7 vCPU-minutes."]}}